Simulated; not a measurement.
{"step": "SiCl3OH* → SiCl3* + OH*", "face": "CsCl-type RuSi(110)", "about": "Part of a network of reactions for the thermal atomic layer deposition of RuSi on itself. The slab was cut from the crystal at rev-vdW-DF2's lattice (a = 2.931 Å), and is 6.3 Å thick, with its lowest 50% of atoms held and Ru and Si outermost. In rev-vdW-DF2 it had the lowest surface energy of 8 endings of 5 low-index faces that aren't polar, each in its smallest cell, at chemical potentials midway between those of the film's equilibria with its two neighbouring solids. In rev-vdW-DF2's tests of this slab with Cl, CO and an adatom, a finer k-mesh than the energies' moved an energy of adsorption by up to 0.03 eV (1.5%), a wider cell (where the site was the same) by 0.02 eV (1.1%), and more held layers by 0.04 eV (2.2%), where the percentages are of those energies' mean size. The film is taken to be this form of the crystal, though it may grow in another, or be amorphous.", "method": "Plane-wave PAW DFT in our DFT code. rev-vdW-DF2 made the structures and vibrations, from starts that learned potentials proposed, and r²SCAN+rVV10, optB88-vdW and RPBE are single points on those structures. optB88-vdW is close kin to rev-vdW-DF2, so their agreement shows little, and RPBE has no dispersion, so it binds large fragments too weakly. A star marks what is adsorbed. Each fragment is alone in its cell on a clean face, where a film that grows is crowded and rough. Energies are electronic, with no zero-point energy unless they say so. The slab is Ru32Si32, with its lowest 32 atoms held, in a cell of 0.97 nm² by 25 Å, with a dipole correction. Its k-mesh is 2×2 shifted for structures and 3×3 for energies, which are extrapolated from a Gaussian smearing of 0.2 eV. Each energy had a search for lower electronic states. rev-vdW-DF2's also tested for a magnet, and the other methods have spin only where it found one. Wavenumbers are with the slab held still, so by the reduced mass the stretch of a bond to one of its atoms is too low, by up to about half where that atom is much the lighter. Reactants and products are each at their lowest found, and apart, from runs that aren't among those timed here. For a metal complex that any cycle doses, a whole silane, H2, O2, O3 and N2O, that is only among the forms in which it lands from the gas. Free molecules and solids were relaxed in rev-vdW-DF2 too, in cells and meshes of their own, and each method has one cutoff for them and the slab. Atoms count as bonded within 1.22 times the sum of their covalent radii plus 0.1 Å, and hollows of different stacking aren't told apart.", "search": "The learned potential PET-MAD began 18 scans and 40 guesses with the bonds half made, and refined the lowest. Another learned potential climbed from 32 copies of the lowest tops. DFT tried 1 of the lowest paths, and a lower one may exist. Moves between sites and conformers are taken to be faster than the step. One calculator jumped between all these structures, which is the likely cause of any warning on its trajectory's energy.", "known_errors": ["Against 15 barriers of small molecules on Ru, Rh, Ir and NiAl, derived from measurements (three are those of functionals that match molecular beams, one of them RPBE), the mean absolute error was 0.41 eV (46% of the mean size) in rev-vdW-DF2, 0.50 (55%) in r²SCAN+rVV10, 0.35 (39%) in optB88-vdW and 0.16 (18%) in RPBE. On average rev-vdW-DF2 put the 7 from the gas 0.56 eV (77%) too low, the 5 splittings on the surface 0.29 eV (31%) too low and the 3 recombinations 0.28 eV (22%) too high. In rev-vdW-DF2, 29 differences between them of over 0.2 eV (0.87 on average) were 58% off, and 86% had the right sign. So rev-vdW-DF2 missed our pass mark (0.2 eV and 25%, with differences under 50% off and 85% right in sign). RPBE met it. Trends between faces are barely tested. No measured case had a halogen, a precursor or a large ligand, or was on Mo or a silicide.", "A random 162 steps were searched again on PET-MAD alone, about three times as hard and from another seed. In rev-vdW-DF2 its top was over 0.1 eV lower (about 14% of a typical barrier) in 24, and that much higher in 11. Only 10 of the lower ones were converged saddles that lead to the products, and those were at most 0.5 eV lower.", "As a test of the program alone, VASP made r²SCAN+rVV10 single points on the same structures for 1099 steps of smaller fragments without spin. Its barriers differed from our DFT code's by a mean 0.004 eV (0.6% of their mean size), and by at most 0.03."], "outcome": "The top is a saddle that was converged on DFT's forces, with a negative curvature along its mode. DFT relaxations from its two sides gave the structures before and after it. Those could stop at 0.05 eV/Å, so either may be a shelf and no true minimum. It's the highest point of a path of several stages, not all of which DFT followed. The reactants are still whole on both sides of this saddle, so it only changes how they're bound. A further search went on from there towards the products, and its top lies 0.61 eV lower in rev-vdW-DF2, though that is no converged saddle.", "top_above_the_reactants_eV": {"rev-vdW-DF2": 0.74, "r²SCAN+rVV10": 0.84, "optB88-vdW": 0.78, "RPBE": 0.97, "range": "0.23 eV, 28% of their mean size (0.10 eV without RPBE)"}, "top_above_the_free_molecule_eV": {"rev-vdW-DF2": 0.17, "r²SCAN+rVV10": 0.12, "optB88-vdW": 0.17, "RPBE": 1.43, "range": "1.31 eV, 277% of their mean size (0.05 eV without RPBE)", "signs": "agree"}, "reaction_energy_eV": {"rev-vdW-DF2": -0.43, "r²SCAN+rVV10": -0.27, "optB88-vdW": -0.53, "RPBE": -0.41, "range": "0.26 eV, 63% of their mean size (0.26 eV without RPBE)", "signs": "agree"}, "rates": {"about": "By transition-state theory, at kT/h over the highest in free energy of the top and the two sides, with no tunnelling, diffusion or count of equivalent paths. Where two fragments meet, a constant is per site, and is to be multiplied by both coverages. The adsorbate's atoms vibrate harmonically on a rigid slab, with imaginary modes and those under 50 cm⁻¹ raised to that, which understates the entropy of what is loosely bound.", "°C": [200, 300, 400], "forward": {"rev-vdW-DF2_zero_point_change_to_the_top_eV": -0.02, "rev-vdW-DF2_prefactor_over_the_top_at_300_°C_per_s": "2.4e+12", "log10_rate_constant_per_s": {"rev-vdW-DF2": [4.7, 6.0, 7.0], "r²SCAN+rVV10": [3.6, 5.2, 6.3], "optB88-vdW": [4.3, 5.8, 6.8], "RPBE": [2.3, 4.1, 5.3], "range": [2.4, 1.9, 1.7], "range_without_RPBE": [1.1, 0.8, 0.7]}}, "backward": {"rev-vdW-DF2_zero_point_change_to_the_top_eV": 0.0, "rev-vdW-DF2_prefactor_over_the_top_at_300_°C_per_s": "2.6e+12", "log10_rate_constant_per_s": {"rev-vdW-DF2": [-0.1, 2.1, 3.6], "r²SCAN+rVV10": [0.6, 2.7, 4.1], "optB88-vdW": [-1.5, 0.9, 2.6], "RPBE": [-2.3, 0.3, 2.1], "range": [2.9, 2.4, 2.0], "range_without_RPBE": [2.1, 1.8, 1.5]}}, "from_the_gas": {"about": "Of an ideal gas that is trapped at every collision, and then either leaves or takes this step, on 15 sites a nm².", "collisions_per_site_and_s_at_10_Pa": [6600.0, 6000.0, 5500.0], "log10_chance_per_collision": {"rev-vdW-DF2": [-7.0, -6.5, -6.1], "r²SCAN+rVV10": [-6.4, -6.0, -5.7], "optB88-vdW": [-7.0, -6.5, -6.1], "RPBE": [-20.3, -17.5, -15.5], "range": [13.9, 11.5, 9.8], "range_without_RPBE": [0.6, 0.5, 0.4]}}}, "in_rev-vdW-DF2": {"apart": {"SiCl3OH*": "Cl to 1 Ru (×2)", "SiCl3*": "Cl to 1 Ru; Si to 1 Ru", "OH*": "O to 1 Si"}, "along_the_path": {"before": {"eV_against_the_top_on_the_structures_mesh": -0.66, "parting_O1–Si3_Å": 1.65, "bonded": "no bond to the slab"}, "top": {"eV_against_the_top_on_the_structures_mesh": 0.0, "parting_O1–Si3_Å": 1.66, "bonded": "Cl to 1 Ru (×2)"}, "after": {"eV_against_the_top_on_the_structures_mesh": -0.61, "parting_O1–Si3_Å": 1.71, "bonded": "O to 1 Ru; Si to 1 Si; Cl to 1 Ru (×2)"}}, "at_the_top": {"bonds_to_the_slab_Å": {"Cl4–Ru(s)": [2.67], "Cl5–Ru(s)": [2.62]}, "own_bonds_Å": {"O1–H2": 0.98, "O1–Si3": 1.66, "Si3–Cl4": 2.19, "Si3–Cl5": 2.15, "Si3–Cl6": 2.06}, "bader_charge_e": -0.18, "bader_charges_e": {"O1": -1.38, "H2": 0.58, "Si3": 2.66, "Cl4": -0.67, "Cl5": -0.67, "Cl6": -0.71}, "work_function_eV": {"clean": 5.14, "with_it": 4.83}, "d_band_centre_of_the_bonded_atoms_when_clean_eV": -1.33, "largest_move_of_a_slab_atom_Å": 0.14, "wavenumbers_cm-1": "131i 36 48 64 76 99 120 189 197 208 243 309 337 438 499 772 858 3542", "structure_Å": "O1 0.00 0.00 2.41; H2 -0.38 -0.90 2.49; Si3 1.58 0.25 2.85; Cl4 2.83 -1.52 2.51; Cl5 1.81 2.35 2.50; Cl6 1.70 0.23 4.91; Ru(s) 3.26 -2.09 -0.06; Ru(s) 1.50 2.77 -0.07"}}, "notes": ["SiCl3OH* is taken as it lands from the gas, with no full bond from its Si to the slab. A form with one may be much lower, and may be the one in which it lands on another face.", "In RPBE the reactant lies above the free molecule at this structure, so that method's rates here mean little."], "run_times": ["a search for a fragment's poses with the learned potential PET-MAD (70 atoms): 484 s on 16 vCPUs (AMD EPYC).", "a search for a step's saddles with the learned potential PET-MAD, 2 runs (70 atoms): 1,303 to 3,663 s each on 16 vCPUs (AMD EPYC).", "rev-vdW-DF2 search for a saddle and its ends in our DFT code, with the learned potential PET-MAD choosing the steps, 3 runs (70 atoms): 643 to 1,937 s each on 16 vCPUs (AMD EPYC).", "rev-vdW-DF2 relaxation of a slab in our DFT code (64 atoms): 22 s on 16 vCPUs (AMD EPYC).", "rev-vdW-DF2 single point on a slab in our DFT code, with a search for lower electronic states, 3 runs (64 to 70 atoms): 13 to 293 s each on 16 vCPUs (AMD EPYC).", "r²SCAN+rVV10 single point on a slab in our DFT code, with a search for lower electronic states, 2 runs (64 to 70 atoms): 79 to 167 s each on 16 vCPUs (AMD EPYC).", "optB88-vdW single point on a slab in our DFT code, with a search for lower electronic states, 2 runs (64 to 70 atoms): 22 to 47 s each on 16 vCPUs (AMD EPYC).", "RPBE single point on a slab in our DFT code, with a search for lower electronic states, 2 runs (64 to 70 atoms): 19 to 40 s each on 16 vCPUs (AMD EPYC).", "searches for saddles and their ends with a learned potential, and not DFT (70 atoms): 40 s on one shared H100.", "rev-vdW-DF2 force constants of an adsorbate by finite differences in our DFT code (70 atoms): 506 s on 16 vCPUs (AMD EPYC)."]}